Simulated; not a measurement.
{"formula": "Pd4In3Ga", "space_group": "P4/mmm", "property": "plasma frequency and Fermi velocity", "method": {"name": "r²SCAN", "program": "The DFT code and BoltzTraP2 26.3.1", "known_error": "In our tests on 28 metals, its plasma frequencies missed the measured ones by 13% in the median and were mostly too high, most of all in the magnets Fe and FeSn, at 1.7 and 2.6 times the measured."}, "notes": ["BoltzTraP2 interpolated the bands from 960 irreducible k-points. The sums over the Fermi surface are at 300 K, without spin–orbit coupling. The plasma frequency is Drude's, unscreened. All electrons are taken to have one mean free path λ, which isn't calculated. Correlations that make electrons heavier are left out."], "values": {"plasma_frequency_eV": 7.13, "rms_fermi_velocity_1e5_m_per_s": 9.89, "resistivity_times_mean_free_path_1e-16_ohm_m2": 9.89, "lowest_plasma_frequency_eV": 6.48, "highest_plasma_frequency_eV": 7.43, "resistivity_times_mean_free_path_along_best_axis_1e-16_ohm_m2": 9.09, "resistivity_times_mean_free_path_along_worst_axis_1e-16_ohm_m2": 12.0}, "structure": {"cell": {"a": 3.174, "c": 13.274}, "sites": [["Pd", "2g", 0, 0, 0.1285], ["Pd", "2g", 0, 0, 0.3918], ["In", "1c", 0.5, 0.5, 0], ["In", "2h", 0.5, 0.5, 0.2584], ["Ga", "1d", 0.5, 0.5, 0.5]], "relaxed_in": "r²SCAN", "starting_structure": "a calculated one from the Alexandria database"}, "ground_state": {"method": "r²SCAN", "program": "dft", "energy_above_hull_meV_per_atom": 37, "magnetic_order": "none"}, "notes_on_the_results": {"notes": ["The plasma frequency is 7.43 eV in the ab plane and 6.48 along c, with a root mean square of 7.13. On their own k-mesh, these sums have 0.33 states per eV and atom at the Fermi level.", "The resistivity times λ is 9.09 × 10⁻¹⁶ Ω m² in the ab plane and 12.0 along c, with a harmonic mean of 9.89.", "The remaining notes are on the crystal's structure and ground state.", "Another structure of this formula, one from OQMD in space group R3, lies 17 meV per atom below the crystal."]}, "run_times": {"this_property": ["r²SCAN single point with band energies, 2 runs (8 atoms, 324 k-points): 19 s (bands at 77 k-points) and 23 s (bands at 162 k-points) on 4 vCPUs (Intel Xeon).", "r²SCAN single point with band energies, 5 runs (8 atoms, 324 k-points): from 6 s (bands at 390 k-points) to 23 s (bands at 320 k-points) on 16 vCPUs, summing to 57 s.", "BoltzTraP2, band interpolation and Boltzmann transport, 4 runs (8 atoms, 6 bands): from 13 s (77 irreducible k-points) to 27 s (960 irreducible k-points) on 4 vCPUs (Intel Xeon), summing to 67 s.", "Together these used 22 vCPU-minutes."]}}